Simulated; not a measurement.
{"formula": "Rb8I3BrCl4", "space_group": "R-3m", "property": "relaxed structure and formation energy", "method": {"name": "r²SCAN+rVV10", "program": "dft"}, "notes": ["A learned potential took the relaxation's first steps, and DFT finished it. No distortion of lower symmetry was looked for, except any that an order of spins or orbitals brings, so the crystal may be unstable against one.", "The values with spin–orbit coupling rest on a further run, with no atom moved. All the others leave it out.", "The hull is built from a list of measured and predicted phases of these elements, in the same method. Most of those were relaxed by a learned potential and then loosely by DFT, which in a few left the potential's cell as it was.", "A label such as Rb1 counts that element's sites, in the structure's order.", "The formation energy is relative to bcc Rb, solid I₂, solid Br₂ and Cl₂ molecules.", "Our list of phases has no other structure of this formula, so none was compared.", "The gap of a halide in r²SCAN+rVV10 is typically 25 to 35% too narrow, by our tests.", "With spin–orbit coupling a gap in r²SCAN+rVV10 is usually too narrow, so it needn't be nearer the real one than the gap without."], "caution": "Some of these results are doubtful; see the notes after them.", "values": {"formation_energy_eV_per_atom": -2.013, "energy_above_hull_meV_per_atom": 18, "cohesive_energy_eV_per_atom": 3.12, "band_gap_eV": 4.4, "density_g_per_cm3": 3.3, "volume_Å3_per_atom": 40.45, "magnetic_order": "none", "formation_energy_with_spin_orbit_eV_per_atom": -2.007, "band_gap_with_spin_orbit_eV": 4.12, "dimensions_of_bonding": 3, "is_polar": false, "nearest_neighbours_Å": {"Rb–Cl": 3.3, "Rb–Br": 3.5, "Rb–I": 3.57}, "neighbours": {"Rb1": "3 Cl at 3.30 Å and 3 I at 3.58 Å [RbCl₃I₃ octahedron, angles 85 to 95°]", "Rb2": "3 Cl (2 at 3.30 and 1 at 3.38 Å), 1 Br at 3.50 Å and 2 I at 3.57 Å [RbCl₃BrI₂ octahedron, angles 85 to 95°]", "I": "6 Rb (4 at 3.57 and 2 at 3.58 Å)", "Br": "6 Rb at 3.50 Å", "Cl1": "6 Rb at 3.38 Å", "Cl2": "6 Rb at 3.30 Å"}, "lowest_mixture_of_other_formulas": [{"formula": "RbCl", "space_group": "Pm-3m", "share_of_atoms": 0.5, "formation_energy_eV_per_atom": -2.282, "structure_is_from": "the Materials Project"}, {"formula": "RbI", "space_group": "Fm-3m", "share_of_atoms": 0.375, "formation_energy_eV_per_atom": -1.71, "structure_is_from": "the Materials Project"}, {"formula": "RbBr", "space_group": "Pm-3m", "share_of_atoms": 0.125, "formation_energy_eV_per_atom": -1.985, "structure_is_from": "the Materials Project"}], "energy_above_that_mixture_meV_per_atom": 18}, "structure": {"cell": {"a": 9.696, "c": 23.849}, "sites": [["Rb", "6c", 0, 0, 0.2603], ["Rb", "18h", 0.1628, 0.8372, 0.5913], ["I", "9d", 0.5, 0, 0.5], ["Br", "3b", 0, 0, 0.5], ["Cl", "3a", 0, 0, 0], ["Cl", "9e", 0.5, 0, 0]], "relaxed_in": "r²SCAN+rVV10", "before_relaxation": {"source": "a calculated one from the Alexandria database", "space_group": "R-3m", "cell": {"a": 9.908, "c": 24.582}, "sites": [["Rb", "6c", 0, 0, 0.2596], ["Rb", "18h", 0.163, 0.837, 0.5905], ["I", "9d", 0.5, 0, 0.5], ["Br", "3b", 0, 0, 0.5], ["Cl", "3a", 0, 0, 0], ["Cl", "9e", 0.5, 0, 0]]}}, "notes_on_the_results": {"notes": ["The RbCl in the mixture lies 5 meV per atom below its usual form, which is in space group Fm-3m (COD 9009736).", "The RbBr in the mixture lies 3 meV per atom below its usual form, which is in space group Fm-3m (COD 9009737).", "No moments survive from a start with parallel spins.", "Whether the band gap is direct is left open, since the calculated cell is nearly 4 copies of a smaller one, whose bands it folds together."], "on_the_method": {"known_error": "On compounds with a large volume per atom in our tests, it missed measured formation enthalpies by 0.06 eV per atom and volumes by 1.7% on average. Its competing phases and elements may have used any of our builds. Put on one zero, their energies agreed within 0.13 meV per atom in nine of ten, but about one magnetic run in fifty ended in another state."}}, "run_times": {"relaxation_and_ground_state": ["The learned potential PET-MAD, first guess at the structure, which DFT may not use (16 atoms): 10 s on 4 vCPUs (Intel Xeon).", "r²SCAN+rVV10 single point, 2 runs (16 atoms): 11 s (2×2×2 k-mesh) and 18 s (16 k-points, spin-polarised) on 4 vCPUs (Intel Xeon).", "r²SCAN+rVV10 relaxation, 2 runs (16 atoms): 9 s (4×4×4 k-mesh, 2 steps) and 10 s (16 k-points, 6 steps) on 16 vCPUs (Intel Xeon).", "r²SCAN+rVV10 single point with band energies (16 atoms, 16 k-points, bands at 26 k-points): 18 s on 16 vCPUs (Intel Xeon).", "r²SCAN+rVV10 single point with band energies (16 atoms, 16 k-points, bands at 3 k-points): 13 s on 4 vCPUs (Intel Xeon).", "r²SCAN+rVV10+SOC single point with band energies, 2 runs (16 atoms, 2×2×2 k-mesh): 10 s (bands at 8 k-points) and 11 s (with a search for the band edges over many further k-points) on 16 vCPUs (Intel Xeon).", "Together these used 19 vCPU-minutes."]}}